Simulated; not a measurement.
{"material": "amorphous SiO₂/largely crystalline HfO₂ with an oxide layer of 75% Al and 25% Ag", "family": "dipole layers between amorphous silica and largely crystalline hafnia", "design": {"dopant": "Al", "codopant": "Ag", "share": 25}, "added_cations_1e14_per_cm2": {"Ag": 1.81, "Al": 5.44}, "method": "Learned potentials made this structure. NEP89 quenched the two films, and PET-MAD relaxed them, and then, with every mass set to 25 u, melted the middle of the stack at 5000 K, held it at 3200 K for 4.5 ps, cooled it to 1400 K in 9 ps and then to 100 K, and relaxed it. r²SCAN at 500 eV (PAW, Γ point, dipole correction) then relaxed it for up to 12 steps, towards 0.12 eV/Å. Atoms tagged 0 stayed where the potentials put them, and those tagged 2 moved as one body. The undoped stacks' and crystalline oxides' values were calculated beforehand in the DFT code, with the same PAW files. A threshold shift is the vacuum step of a blank, which is the same stack with a layer of HfO₂, less this stack's.", "check_against_measurements": "This method missed its check: for six elements, differences between mean shifts were 0.32 V off, where 0.25 was allowed and predicting no change gives 0.44. That supports a large change's direction, and not its size. The other quantities are unchecked. No measured shift was compared for Ag. Measured with Al alone, in other stacks: +40 mV for each 10¹⁴/cm² (Suarez-Segovia et al., IEEE Electron Device Letters), and +0.12 V for 0.56 nm of its oxide (Zheng et al., IEEE Transactions on Electron Devices, 2022).", "limits": "There is no silicon channel, gate metal or fixed charge, and the layer was put at the interface by hand. The potentials have no explicit long-range electrostatics. PET-MAD's energies favour large dipoles more than r²SCAN's do, so it probably exaggerates differences between layers. The slab's free faces can set its gap. The melt's height is fixed by an assumed volume for each oxide, which the added thickness mostly repeats.", "note": "This is one small glass. Its step scatters from glass to glass by 0.6 to 1.2 V, depending on the layer, so only the mean of many is a prediction. A state's shares are as the DFT code divides it among the atoms, and another division would give other shares.", "zero_of_the_shifts": "The blank only adds HfO₂ to HfO₂, which should shift nothing, yet its vacuum step lies 0.26 ± 0.05 V from that of the stack with no layer, for an unknown cause. So the zero of these shifts is unsure by about that much, and those from the blank were mostly more negative than the measured ones.", "threshold_shift_of_all_cells_V": {"mean": -0.353, "standard_error": 0.078, "cells": 125, "mean_from_the_stack_with_no_layer": -0.095}, "r2SCAN": {"vacuum_step_hafnia_less_silica_eV": -2.36, "slab_gap_eV": 1.956, "highest_filled_state_shares": {"O": 0.56, "Si": 0.04, "Hf": 0.0, "Ag": 0.4, "Al": 0.0}, "lowest_empty_state_shares": {"O": 0.4, "Si": 0.0, "Hf": 0.59, "Ag": 0.0, "Al": 0.0}, "threshold_shift_V": 1.626, "largest_force_left_eV_per_angstrom": 0.094, "dopants": {"Ag": {"effective_coordination_number": 3.02, "oxygen_bond_angstrom": 2.318, "share_of_its_oxygens_on_Si": 0.43, "share_of_its_oxygens_on_Hf": 0.57}, "Al": {"effective_coordination_number": 4.25, "oxygen_bond_angstrom": 1.806, "share_of_its_oxygens_on_Si": 0.37, "share_of_its_oxygens_on_Hf": 0.53}}, "Si_O_Si_bridges": 40, "oxygens_on_one_Si": 16, "O_O_bonds": 0}, "structure_from_the_learned_potentials": {"cell_angstrom": [10.5, 10.5, 29.0], "elements": "O O Si O O O O O O O Si O O O Si Si O O Si Si O O Si Si O O Si O Si Si O Si Si Si Si Si O Si Si O Si O Si O O O O O Si O O O O O O Si O O O O O O O Si O O Si O O O O O O Hf Hf Hf O O O Hf O O O O O Hf O O O Hf Hf Hf O O O Hf O O O O O Hf O O O O O O O Hf O O O O Hf O Hf O O Hf Hf O O O Hf O O O O O Hf O Hf Hf Hf Hf O Hf O O O Hf O Hf O Ag O O Al O O O O Ag O Al Al Al Al O Al O", "tags": "101000101101001011110110100000111000111111111010111100001000001000010111221122212111221111121222212112122121221211111212211122222221111211122221111111111111111111", "positions_angstrom": [[8.774, 9.008, 10.166], [10.096, 2.97, 6.254], [3.448, 8.248, 13.065], [10.276, 7.886, 8.377], [8.275, 9.634, 7.734], [0.673, 5.413, 7.496], [8.353, 4.82, 10.582], [6.567, 9.819, 5.589], [1.211, 6.173, 9.887], [0.782, 10.284, 17.846], [7.968, 6.648, 6.603], [3.936, 5.156, 14.63], [10.433, 0.871, 7.798], [6.603, 4.826, 8.595], [5.621, 6.868, 12.078], [10.237, 1.318, 6.244], [6.129, 3.404, 10.694], [9.746, 0.084, 12.034], [7.971, 0.784, 15.701], [1.497, 4.869, 10.792], [8.426, 7.992, 5.747], [6.612, 1.473, 12.364], [5.431, 4.851, 14.16], [3.906, 7.888, 8.153], [1.288, 5.389, 12.353], [9.047, 0.356, 5.619], [1.273, 0.52, 8.629], [5.052, 3.951, 6.773], [8.095, 9.594, 6.121], [8.754, 8.41, 8.686], [8.719, 2.166, 10.503], [4.813, 9.293, 10.822], [3.288, 2.543, 10.041], [2.573, 0.771, 6.09], [4.541, 2.48, 7.224], [5.128, 10.182, 6.254], [3.643, 9.468, 12.04], [0.435, 10.304, 16.215], [10.179, 9.484, 10.947], [5.956, 8.411, 11.704], [6.78, 4.771, 10.181], [5.343, 0.064, 10.11], [5.511, 2.557, 11.932], [2.846, 4.105, 10.34], [4.018, 2.097, 11.431], [2.347, 10.496, 7.525], [6.172, 6.137, 13.432], [4.578, 6.407, 8.004], [9.368, 3.594, 10.223], [0.364, 3.74, 10.772], [6.004, 6.019, 10.793], [9.266, 10.469, 16.394], [7.896, 7.128, 8.172], [5.435, 1.147, 6.936], [3.135, 2.264, 6.428], [9.962, 4.317, 7.216], [7.804, 1.918, 16.94], [4.354, 2.448, 8.831], [2.32, 7.533, 7.914], [6.473, 6.124, 6.246], [8.878, 5.3, 6.493], [1.109, 0.936, 5.409], [4.091, 8.327, 9.694], [0.96, 6.769, 8.389], [9.624, 3.639, 8.663], [4.681, 8.892, 7.139], [5.628, 5.337, 7.396], [1.993, 1.713, 9.496], [3.78, 10.468, 5.33], [0.238, 8.172, 11.656], [5.363, 3.582, 13.18], [0.747, 10.017, 9.807], [5.735, 5.65, 21.659], [6.99, 2.148, 23.241], [9.078, 0.814, 18.397], [5.665, 2.037, 19.571], [8.458, 5.652, 21.846], [5.736, 2.148, 21.659], [5.698, 0.399, 23.616], [5.027, 9.5, 16.218], [5.696, 7.404, 23.615], [1.058, 1.121, 15.575], [5.255, 2.902, 17.805], [4.487, 3.791, 20.028], [0.443, 3.9, 23.607], [9.574, 7.4, 22.134], [3.988, 8.603, 14.625], [0.008, 2.456, 17.768], [4.508, 0.44, 19.873], [8.616, 1.651, 12.481], [6.902, 9.025, 19.535], [6.992, 9.146, 23.241], [2.564, 1.93, 18.882], [3.21, 2.151, 21.855], [5.738, 9.145, 21.657], [9.573, 3.9, 22.133], [0.444, 0.399, 23.608], [7.028, 6.966, 19.447], [8.46, 9.149, 21.847], [1.966, 4.458, 19.113], [6.703, 10.334, 15.573], [4.322, 7.403, 22.145], [0.849, 8.921, 15.599], [8.14, 7.398, 23.664], [2.885, 3.9, 23.667], [4.196, 7.213, 19.958], [5.697, 3.902, 23.616], [2.637, 3.478, 16.703], [8.137, 3.9, 23.659], [1.735, 9.149, 23.241], [9.652, 3.965, 19.999], [0.443, 7.4, 23.608], [0.715, 7.244, 18.288], [8.536, 1.504, 14.467], [7.043, 3.803, 17.099], [7.268, 0.802, 19.399], [0.891, 2.921, 19.562], [0.486, 5.644, 21.651], [10.112, 0.537, 20.028], [1.736, 5.648, 23.239], [6.992, 5.65, 23.24], [9.537, 7.314, 20.108], [8.709, 9.305, 18.686], [0.988, 3.997, 14.974], [9.573, 0.401, 22.135], [3.208, 9.152, 21.855], [2.884, 0.401, 23.67], [3.208, 5.652, 21.853], [0.483, 2.148, 21.653], [8.139, 0.399, 23.662], [4.324, 0.401, 22.146], [3.25, 8.522, 17.09], [5.403, 5.678, 19.573], [0.234, 8.828, 19.445], [2.98, 0.015, 18.467], [4.324, 3.902, 22.144], [5.829, 9.009, 17.97], [2.684, 7.015, 18.358], [4.16, 5.452, 18.004], [0.485, 9.145, 21.653], [8.456, 2.149, 21.847], [1.737, 2.15, 23.239], [2.882, 7.4, 23.668], [8.705, 5.611, 19.296], [7.0, 4.3, 19.171], [7.192, 0.888, 9.462], [6.352, 4.496, 15.465], [4.014, 0.484, 16.84], [1.076, 2.711, 16.264], [2.26, 8.895, 19.448], [10.074, 6.212, 13.969], [9.457, 3.391, 12.916], [8.587, 5.155, 17.383], [10.023, 6.508, 16.199], [1.999, 7.782, 13.666], [3.469, 3.709, 18.289], [0.614, 7.04, 12.848], [2.346, 7.998, 15.495], [0.024, 4.555, 13.558], [2.174, 6.398, 16.253], [2.544, 4.832, 15.549], [4.012, 6.906, 12.371]]}, "structure_after_r2SCAN": {"cell_angstrom": [10.5, 10.5, 29.0], "elements": "O O Si O O O O O O O Si O O O Si Si O O Si Si O O Si Si O O Si O Si Si O Si Si Si Si Si O Si Si O Si O Si O O O O O Si O O O O O O Si O O O O O O O Si O O Si O O O O O O Hf Hf Hf O O O Hf O O O O O Hf O O O Hf Hf Hf O O O Hf O O O O O Hf O O O O O O O Hf O O O O Hf O Hf O O Hf Hf O O O Hf O O O O O Hf O Hf Hf Hf Hf O Hf O O O Hf O Hf O Ag O O Al O O O O Ag O Al Al Al Al O Al O", "tags": "101000101101001011110110100000111000111111111010111100001000001000010111221122212111221111121222212112122121221211111212211122222221111211122221111111111111111111", "positions_angstrom": [[8.772, 9.005, 10.17], [10.096, 2.97, 6.254], [3.374, 8.234, 13.139], [10.276, 7.886, 8.377], [8.275, 9.634, 7.734], [0.673, 5.413, 7.496], [8.319, 4.824, 10.587], [6.567, 9.819, 5.589], [1.196, 6.168, 9.894], [0.596, 10.266, 17.967], [7.968, 6.648, 6.603], [3.841, 5.102, 14.747], [10.433, 0.871, 7.798], [6.603, 4.826, 8.595], [5.538, 6.814, 12.14], [10.237, 1.318, 6.244], [6.108, 3.397, 10.725], [9.741, 0.091, 12.039], [7.849, 0.795, 15.759], [1.469, 4.869, 10.807], [8.426, 7.992, 5.747], [6.585, 1.494, 12.428], [5.318, 4.796, 14.216], [3.906, 7.888, 8.153], [1.25, 5.39, 12.379], [9.047, 0.356, 5.619], [1.273, 0.52, 8.629], [5.052, 3.951, 6.773], [8.095, 9.594, 6.121], [8.754, 8.41, 8.686], [8.696, 2.18, 10.537], [4.767, 9.251, 10.872], [3.276, 2.541, 10.034], [2.573, 0.771, 6.09], [4.541, 2.48, 7.224], [5.128, 10.182, 6.254], [3.571, 9.417, 12.077], [0.285, 10.305, 16.329], [10.173, 9.488, 10.948], [5.879, 8.356, 11.782], [6.742, 4.764, 10.19], [5.33, 0.039, 10.229], [5.471, 2.547, 11.95], [2.816, 4.097, 10.36], [3.99, 2.084, 11.428], [2.347, 10.496, 7.525], [6.073, 6.082, 13.506], [4.578, 6.407, 8.004], [9.337, 3.601, 10.216], [0.319, 3.757, 10.804], [5.934, 5.973, 10.853], [9.112, 10.455, 16.498], [7.896, 7.128, 8.172], [5.435, 1.147, 6.936], [3.135, 2.264, 6.428], [9.962, 4.317, 7.216], [7.658, 1.923, 17.007], [4.354, 2.448, 8.831], [2.32, 7.533, 7.914], [6.473, 6.124, 6.246], [8.878, 5.3, 6.493], [1.109, 0.936, 5.409], [4.083, 8.31, 9.707], [0.96, 6.769, 8.389], [9.624, 3.639, 8.663], [4.681, 8.892, 7.139], [5.628, 5.337, 7.396], [1.98, 1.72, 9.492], [3.78, 10.468, 5.33], [0.22, 8.172, 11.668], [5.242, 3.563, 13.203], [0.746, 10.019, 9.814], [5.552, 5.638, 21.788], [6.807, 2.136, 23.369], [8.9, 0.787, 18.496], [5.486, 2.027, 19.693], [8.275, 5.64, 21.975], [5.553, 2.137, 21.787], [5.515, 0.387, 23.744], [4.896, 9.523, 16.311], [5.513, 7.393, 23.744], [0.932, 1.128, 15.731], [5.081, 2.908, 17.942], [4.302, 3.785, 20.16], [0.26, 3.889, 23.736], [9.391, 7.388, 22.262], [3.885, 8.611, 14.712], [-0.164, 2.459, 17.872], [4.324, 0.43, 20.006], [8.594, 1.646, 12.504], [6.726, 9.015, 19.64], [6.809, 9.135, 23.369], [2.383, 1.905, 19.0], [3.027, 2.139, 21.984], [5.555, 9.133, 21.786], [9.389, 3.888, 22.261], [0.261, 0.388, 23.737], [6.855, 6.961, 19.594], [8.277, 9.137, 21.976], [1.787, 4.423, 19.276], [6.558, 10.368, 15.67], [4.139, 7.391, 22.274], [0.728, 8.938, 15.688], [7.956, 7.386, 23.792], [2.701, 3.888, 23.796], [4.036, 7.217, 20.092], [5.513, 3.891, 23.744], [2.465, 3.508, 16.848], [7.954, 3.888, 23.788], [1.552, 9.137, 23.369], [9.471, 3.953, 20.127], [0.259, 7.388, 23.737], [0.562, 7.223, 18.389], [8.471, 1.437, 14.511], [6.865, 3.786, 17.201], [7.085, 0.795, 19.495], [0.701, 2.89, 19.675], [0.303, 5.632, 21.78], [9.916, 0.554, 20.146], [1.553, 5.636, 23.368], [6.808, 5.638, 23.369], [9.371, 7.29, 20.233], [8.536, 9.283, 18.806], [0.887, 4.011, 15.059], [9.39, 0.389, 22.263], [3.025, 9.141, 21.984], [2.7, 0.389, 23.799], [3.025, 5.64, 21.982], [0.3, 2.136, 21.782], [7.956, 0.387, 23.791], [4.141, 0.389, 22.275], [3.094, 8.553, 17.181], [5.23, 5.673, 19.705], [0.064, 8.792, 19.548], [2.816, 0.004, 18.568], [4.141, 3.891, 22.272], [5.689, 8.983, 18.06], [2.532, 7.034, 18.438], [3.988, 5.45, 18.14], [0.302, 9.134, 21.782], [8.273, 2.138, 21.975], [1.554, 2.138, 23.368], [2.699, 7.388, 23.797], [8.52, 5.591, 19.415], [6.822, 4.288, 19.304], [7.165, 0.846, 9.53], [6.239, 4.411, 15.525], [3.924, 0.496, 17.009], [0.922, 2.733, 16.371], [2.09, 8.883, 19.56], [10.015, 6.208, 13.984], [9.429, 3.364, 12.989], [8.395, 5.154, 17.508], [9.883, 6.458, 16.225], [1.915, 7.78, 13.737], [3.285, 3.704, 18.436], [0.558, 7.037, 12.863], [2.223, 8.014, 15.56], [-0.016, 4.554, 13.584], [2.069, 6.415, 16.337], [2.43, 4.83, 15.653], [3.93, 6.873, 12.463]]}, "run_times": ["melt and quench of 2 cells with the learned potential PET-MAD, 64 runs (162 atoms): 2,179 to 6,500 s each on 4 vCPUs (AMD EPYC, Intel Xeon).", "r²SCAN relaxation, 127 runs (162 atoms): 92 to 948 s each on 16 vCPUs (AMD EPYC, Intel Xeon).", "HSE06 single point, 4 runs (162 atoms): 328 to 1,134 s each on 16 vCPUs (AMD EPYC, Intel Xeon)."]}